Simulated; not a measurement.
{"molecule": "Mo(NH2)4", "what": "How tetraamidomolybdenum ionises, takes up an electron and breaks into ions, in the gas", "formula": "H8MoN4", "ligands": {"NH2": "amido"}, "about": "Each species is calculated as one molecule in vacuum, in its lowest form found. Molecules are chosen to fill series, and some have never been made.", "series": ["The ions of M(NH2)4, in the gas", "The ions of MoX4, in the gas", "The ions of MoF₄₋ₙ(NH2)ₙ, in the gas", "The ions of MoCl₄₋ₙ(NH2)ₙ, in the gas", "The ions of Mo(NH2)ₙ, in the gas", "Ions by the loss of NH2 from M(NH2)4, in the gas", "Ions by the loss of X from MoX4, in the gas", "Ions by the loss of NH2 from Mo(NH2)ₙ, in the gas"], "method": {"program": "PySCF 2.15.1, with density fitting. Our own code converges most of its orbitals, by direct minimisation, moves the atoms, and does some of its sums in a faster order.", "structures": "Relaxed in ωB97X-D3(BJ) and def2-TZVP (def2-SVP on C and H past 12 atoms), with core potentials beyond Kr, and with diffuse s and p functions for an anion. Differences of its forces gave the harmonic vibrations. Hirshfeld's charges and spins rest on spherical, spin-restricted Hartree–Fock atoms in their ground configurations, with fractional fillings.", "search": "A neutral's shapes, conformers and spins were searched with the learned potential OrbMol-v2, and then with DFT. Each ion was relaxed in its likely spins, first in def2-SVP, from the neutral's structure, from forms that the potential proposed and, with up to 8 atoms, from stretched and bent ones. It's the lowest form that any start reached, even if its bonds changed. Other isomers weren't searched for, and may lie lower.", "energies": "Differences of single points on those structures, with all electrons and scalar relativity (X2C), in x2c-TZVPPall with diffuse s, p and d functions (on H, x2c-TZVPall with a diffuse s). Each electronic state is the lowest found in ωB97X-D3(BJ), and the other methods start from it. Open shells are unrestricted, and so is a singlet where that was found to lower it. The main method is ωB97M-V, whose VV10 term is added after convergence, and B2GP-PLYP is a double hybrid. Each species has the spin that is lowest in ωB97M-V, unless all three other functionals put another lower. PBE0, and r²SCAN more so, tend to spread a hole or an extra electron too widely, which makes such ions too stable. An anion counts only if it holds its electron, in ωB97M-V and at its own structure, since the energy of one that doesn't depends on the basis.", "CCSD(T)": "On BHandHLYP's determinant of the same state, in x2c-QZVPPall with diffuse s to f functions (on H, x2c-TZVPPall with diffuse s and p). The empty orbitals are cut to the natural ones with fillings over about 10⁻⁴, and MP2 adds the rest. The valence is correlated, with the outer core of groups 1 to 12 and the filled d shell of groups 13 and 14. It isn't extrapolated to a complete basis.", "shared_terms": "Every method's value includes the same spin–orbit shift, from two-component X2C with Boettger's screening, in a split-valence basis, with 30% exact and 70% non-collinear Slater exchange, whose spin part is scaled where a transition metal's spin would otherwise change. In tests that scaling itself lowered a state by up to 0.14 eV (2% of an ionisation energy), and which states had it isn't recorded. The shift can also miss much of a degenerate level's lowering, which matters most in small radicals of heavy metals. Adiabatic values and thresholds are for 0 K, with the same unscaled zero-point energies. Vertical ones have none. An affinity is positive where the anion lies below the neutral.", "neutrals_whose_search_was_refined_in_PBE0-D3(BJ)_in_dft": ["Mo(NH2)4", "Mo(NH2)3", "NH2"]}, "checks_against_measurements": ["On 24 measured vertical ionisation energies of transition metals' compounds (d⁰ and d¹⁰ halides and oxides, metallocenes and two carbonyls), ωB97M-V is off by a mean of 0.22 eV (2.3%), which passes the limit of 5% that was set beforehand, as do its trends. It had no case like this one, so this counts as unchecked.", "On 23 measured adiabatic ionisation energies of transition metals' compounds (small oxides, carbonyls, Cp compounds and three monofluorides), ωB97M-V is off by a mean of 0.22 eV (2.9%), which passes the limit of 5% that was set beforehand, as do its trends. It had no case like this one, so this counts as unchecked.", "On 36 measured adiabatic electron affinities of transition metals' compounds (mostly oxides and carbonyls, with only two halides), ωB97M-V is off by a mean of 0.20 eV (9.8%), which passes the limit of 12% that was set beforehand, as do its trends. It had no case like this one, so this counts as unchecked.", "On 14 measured vertical detachment energies (two thirds of them of metal halides' closed-shell anions), ωB97M-V is off by a mean of 0.13 eV (2.7%), but that is too few to judge. It gave no value for 1 more. Its mean signed error is -2.0%, and its largest is 0.22 eV. Its differences between related molecules are 17% off, and 5 of the 5 that are clearly not zero have the right sign. The other methods' mean errors are PBE0-D3(BJ) 11.1% on 14, r²SCAN-D4 15.0% on 14, B2GP-PLYP-D3(BJ) 5.4% on 14, CCSD(T) 1.2% on 14.", "On 16 measured thresholds of dissociative ionisation (of halomethanes, three hydrides and three carbonyls), ωB97M-V is off by a mean of 0.25 eV (2.1%), which passes the limit of 3% that was set beforehand, as do its trends. It had no case like this one, so this counts as unchecked.", "Vertical affinities and the other thresholds have no check of their own."], "check_of_the_search": "120 of these molecules, of up to 25 atoms, were drawn at random and calculated again from other starts, with twice the search. Of 63 main-group ones, 59 kept their ionisation energies and adiabatic affinity within 0.05 eV (about 0.5% of an ionisation energy), and in 1 a value changed by over 0.2 eV or only one search found the ion. Of 57 with a transition metal, 54 kept their ionisation energies and adiabatic affinity within 0.05 eV (about 0.5% of an ionisation energy), and in none a value changed by over 0.2 eV or only one search found the ion.", "check_in_a_second_code": "Psi4 1.11 repeated ωB97M-V's single points for 56 small molecules drawn at random, from its own first guess and with no search for the electronic state. Of 99 adiabatic ionisation energies and affinities, 88 agree within 0.02 eV (about 0.2% of an ionisation energy, or 1% of an affinity), and 9 differ by over 0.1 eV. In 8 of those Psi4's total energies are the higher, as they would be if it stopped in a higher state. The median difference is 0.3 meV. ", "doubts": ["Some of these results are doubtful; see the notes after them."], "ionisation": {"vertical_ionisation_energy": {"eV": {"ωB97M-V": 6.1, "PBE0-D3(BJ)": 5.86, "r²SCAN-D4": 5.58, "B2GP-PLYP-D3(BJ)": 5.83, "CCSD(T)": 5.96}, "agreement": "They agree on its sign, and span 0.52 eV (9% of ωB97M-V's).", "of_which_eV": {"spin–orbit": 0.0}}, "adiabatic_ionisation_energy": {"eV": {"ωB97M-V": 5.96, "PBE0-D3(BJ)": 5.72, "r²SCAN-D4": 5.5, "B2GP-PLYP-D3(BJ)": 5.74, "CCSD(T)": 5.88}, "agreement": "They agree on its sign, and span 0.46 eV (8% of ωB97M-V's).", "of_which_eV": {"zero-point": -0.01, "spin–orbit": 0.0}}, "the_ion's_relaxation_from_the_neutral's_structure_in_ωB97M-V_eV": -0.12, "the_orbital_that_is_emptied_in_ωB97M-V": {"percent_on": {"Mo 4d": 87, "H 1s": 11}, "rms_radius_Å": 1.3, "without_that_electron_it_is_a": "doublet"}}, "attachment": {"adiabatic_electron_affinity": {"eV": {"ωB97M-V": 0.12, "PBE0-D3(BJ)": -0.09, "r²SCAN-D4": 0.03, "B2GP-PLYP-D3(BJ)": 0.02, "CCSD(T)": 0.24}, "agreement": "They disagree on its sign, and span 0.33 eV (275% of ωB97M-V's).", "of_which_eV": {"zero-point": 0.12, "spin–orbit": 0.01}}, "anion's_vertical_detachment_energy": {"eV": {"ωB97M-V": 0.9, "PBE0-D3(BJ)": 0.55, "r²SCAN-D4": 0.42, "B2GP-PLYP-D3(BJ)": 0.67, "CCSD(T)": 0.81}, "agreement": "They agree on its sign, and span 0.48 eV (53% of ωB97M-V's).", "of_which_eV": {"spin–orbit": 0.01}}, "the_extra_electron's_orbital_in_the_relaxed_anion_in_ωB97M-V": {"percent_on": {"Mo 4d": 72, "Mo 5s": 22, "N 2p": 4}, "rms_radius_Å": 1.6, "without_that_electron_it_is_a": "triplet"}, "notes": ["At the neutral's structure, Mo(NH2)4⁻ isn't bound in these calculations, so no vertical affinity is given."]}, "breaking": {"a_threshold_is": "The least energy that an electron has to bring, for two parts at rest in their lowest forms. An ion can appear later than that, since no barrier or rate of breaking is calculated, and attachment happens only at the molecule's resonances, which aren't calculated either. A negative threshold means that the step gives out energy. To break a bond into neutrals or an ion pair, an electron usually has to excite the molecule first, which can take several eV more than the energy given. Only the breaks that are listed were calculated, and another, such as one within a ligand or the loss of H2 or HX, may need less.", "breaks": [{"parts": [{"species": "Mo(NH2)3", "name": "triamidomolybdenum", "spins": {"Mo(NH2)3": "quartet", "Mo(NH2)3⁺": "triplet", "Mo(NH2)3⁻": "triplet"}, "in_ωB97M-V_eV": {"adiabatic ionisation energy": 6.74, "adiabatic electron affinity": 0.27}}, {"species": "NH2", "name": "amino radical", "spins": {"NH2": "doublet", "NH2⁺": "triplet", "NH2⁻": "singlet"}, "in_ωB97M-V_eV": {"adiabatic ionisation energy": 11.11, "adiabatic electron affinity": 0.67}}], "thresholds": [{"bond dissociation energy at 0 K": "Mo(NH2)4 → Mo(NH2)3 + NH2", "eV": {"ωB97M-V": 3.01, "PBE0-D3(BJ)": 2.84, "r²SCAN-D4": 2.81, "B2GP-PLYP-D3(BJ)": 3.04, "CCSD(T)": 3.0}, "agreement": "They agree on its sign, and span 0.23 eV (8% of ωB97M-V's).", "of_which_eV": {"zero-point": -0.26, "spin–orbit": 0.0}}, {"dissociative ionisation": "e⁻ + Mo(NH2)4 → Mo(NH2)3⁺ + NH2 + 2 e⁻", "eV": {"ωB97M-V": 9.75, "PBE0-D3(BJ)": 9.51, "r²SCAN-D4": 9.31, "B2GP-PLYP-D3(BJ)": 9.66, "CCSD(T)": 9.73}, "agreement": "They agree on its sign, and span 0.44 eV (5% of ωB97M-V's).", "of_which_eV": {"zero-point": -0.2, "spin–orbit": 0.0}, "dissociation_energy_of_Mo(NH2)4⁺_into_these_in_ωB97M-V_eV": 3.79}, {"dissociative ionisation": "e⁻ + Mo(NH2)4 → Mo(NH2)3 + NH2⁺ + 2 e⁻", "eV": {"ωB97M-V": 14.11, "PBE0-D3(BJ)": 13.94, "r²SCAN-D4": 13.9, "B2GP-PLYP-D3(BJ)": 14.12, "CCSD(T)": 14.13}, "agreement": "They agree on its sign, and span 0.23 eV (2% of ωB97M-V's).", "of_which_eV": {"zero-point": -0.32, "spin–orbit": 0.0}, "dissociation_energy_of_Mo(NH2)4⁺_into_these_in_ωB97M-V_eV": 8.15}, {"dissociative attachment": "e⁻ + Mo(NH2)4 → Mo(NH2)3⁻ + NH2", "eV": {"ωB97M-V": 2.73, "PBE0-D3(BJ)": 2.66, "r²SCAN-D4": 2.56, "B2GP-PLYP-D3(BJ)": 2.89, "CCSD(T)": 2.62}, "agreement": "They agree on its sign, and span 0.33 eV (12% of ωB97M-V's).", "of_which_eV": {"zero-point": -0.31, "spin–orbit": 0.0}, "dissociation_energy_of_Mo(NH2)4⁻_into_these_in_ωB97M-V_eV": 2.85}, {"dissociative attachment": "e⁻ + Mo(NH2)4 → Mo(NH2)3 + NH2⁻", "eV": {"ωB97M-V": 2.34, "PBE0-D3(BJ)": 2.3, "r²SCAN-D4": 2.28, "B2GP-PLYP-D3(BJ)": 2.4, "CCSD(T)": 2.28}, "agreement": "They agree on its sign, and span 0.12 eV (5% of ωB97M-V's).", "of_which_eV": {"zero-point": -0.27, "spin–orbit": 0.0}, "dissociation_energy_of_Mo(NH2)4⁻_into_these_in_ωB97M-V_eV": 2.45}, {"ion pair": "e⁻ + Mo(NH2)4 → Mo(NH2)3⁺ + NH2⁻ + e⁻", "eV": {"ωB97M-V": 9.08, "PBE0-D3(BJ)": 8.97, "r²SCAN-D4": 8.78, "B2GP-PLYP-D3(BJ)": 9.01, "CCSD(T)": 9.01}, "agreement": "They agree on its sign, and span 0.30 eV (3% of ωB97M-V's).", "of_which_eV": {"zero-point": -0.21, "spin–orbit": 0.0}}]}], "notes": ["In ωB97M-V the lowest dissociative ionisation here is e⁻ + Mo(NH2)4 → Mo(NH2)3⁺ + NH2 + 2 e⁻, at 9.75 eV. It's the lowest in the other methods too.", "In ωB97M-V the lowest dissociative attachment here is e⁻ + Mo(NH2)4 → Mo(NH2)3 + NH2⁻, at 2.34 eV. It's the lowest in the other methods too."]}, "structures": [{"species": "Mo(NH2)4", "spin": "singlet", "spins_relaxed": ["singlet", "triplet"], "electronic_energies_of_other_low_spins_over_this_one_eV": {"triplet": {"ωB97M-V": 0.33, "PBE0-D3(BJ)": 0.25, "r²SCAN-D4": 0.14, "B2GP-PLYP-D3(BJ)": 0.34}}, "in_ωB97X-D3(BJ)": {"parts": [{"part": "Mo", "count": 1, "Hirshfeld_charge_e": 0.68}, {"part": "NH2", "count": 4, "distances_Å": {"Mo–N": 1.929}, "Hirshfeld_charge_e": -0.17}], "angles_degrees": {"N–Mo–N": [108, 112]}, "zero_point_energy_eV": 2.805, "atoms_Å": "Mo 0.000 0.000 0.000; N -0.705 -1.587 -0.840; H -1.152 -2.344 -0.334; H -0.947 -1.647 -1.823; N -1.387 1.280 0.398; H -1.787 1.911 -0.287; H -2.004 1.215 1.200; N 0.843 -0.513 1.657; H 1.046 0.135 2.411; H 1.396 -1.354 1.776; N 1.248 0.823 -1.218; H 1.901 0.303 -1.795; H 1.548 1.789 -1.156"}}, {"species": "Mo(NH2)4⁺", "spin": "doublet", "⟨S²⟩_in_ωB97M-V": 0.76, "starts_relaxed": {"by the learned potential": 34, "by DFT": 2}, "in_ωB97X-D3(BJ)": {"parts": [{"part": "Mo", "count": 1, "Hirshfeld_charge_e": 0.95, "Hirshfeld_spin": 0.87}, {"part": "NH2", "count": 4, "distances_Å": {"Mo–N": 1.886}, "Hirshfeld_charge_e": 0.01, "Hirshfeld_spin": 0.03}], "angles_degrees": {"N–Mo–N": [107, 114]}, "zero_point_energy_eV": 2.792, "atoms_Å": "Mo 0.000 0.000 0.000; N -0.934 -1.632 0.135; H -0.582 -2.513 -0.229; H -1.929 -1.695 0.335; N 1.831 -0.391 0.222; H 2.578 0.228 -0.080; H 2.182 -1.093 0.868; N -0.714 1.156 1.307; H -1.013 0.846 2.228; H -0.607 2.167 1.282; N -0.183 0.868 -1.664; H -0.988 1.435 -1.915; H 0.360 0.624 -2.488"}}, {"species": "Mo(NH2)4⁻", "spin": "doublet", "⟨S²⟩_in_ωB97M-V": 0.76, "spins_relaxed": ["doublet", "quartet"], "electronic_energies_of_other_low_spins_over_this_one_eV": {"quartet": {"ωB97M-V": 0.14, "PBE0-D3(BJ)": 0.01, "r²SCAN-D4": 0.06, "B2GP-PLYP-D3(BJ)": 0.17}}, "starts_relaxed": {"by the learned potential": 68, "by DFT": 6}, "in_ωB97X-D3(BJ)": {"parts": [{"part": "Mo", "count": 1, "Hirshfeld_charge_e": 0.29, "Hirshfeld_spin": 0.86}, {"part": "NH2", "count": 4, "distances_Å": {"Mo–N": 2.019}, "Hirshfeld_charge_e": -0.32, "Hirshfeld_spin": 0.04}], "angles_degrees": {"N–Mo–N": [91, 167]}, "zero_point_energy_eV": 2.686, "atoms_Å": "Mo 0.000 0.000 0.000; N 0.123 -1.829 -0.847; H -0.173 -2.685 -0.393; H 0.136 -1.993 -1.847; N -0.573 1.790 0.739; H -0.752 2.607 0.167; H -1.060 1.909 1.619; N -0.121 -0.830 1.837; H -0.102 -0.299 2.700; H 0.155 -1.781 2.048; N 0.571 0.868 -1.732; H 1.033 0.377 -2.488; H 0.771 1.856 -1.831"}}], "notes_on_the_results": {"doubts": ["The quartet of Mo(NH2)4⁻ lies too close to its doublet to be sure of its spin.", "In the reference determinant of CCSD(T), Mo(NH2)3⁻ is a mixture of spins (⟨S²⟩ is 2.49, against 2.00 for a pure triplet), which makes CCSD(T) and B2GP-PLYP-D3(BJ) less sure."]}, "run_times": ["ωB97X-D3(BJ) relaxations of a neutral species, with its vibrations, and its single points in four functionals and with spin–orbit coupling, and its ions at that structure, its Hartree–Fock orbitals and its dipole in small fields, in PySCF (13 atoms): 625 s on 8 vCPUs (AMD EPYC).", "CCSD(T) in a quadruple-zeta basis, in PySCF, 11 runs (10 to 13 atoms): 373 to 4,023 s each on 16 vCPUs (AMD EPYC, Intel Xeon).", "search over the ions' shapes, conformers and spins, with the learned potential OrbMol-v2, 3 runs (3 to 13 atoms): 16 to 112 s each on 4 vCPUs (AMD EPYC).", "ωB97X-D3(BJ) relaxations of a cation, with its vibrations, and its single points in four functionals and with spin–orbit coupling, in PySCF (13 atoms): 635 s on 8 vCPUs (AMD EPYC).", "ωB97X-D3(BJ) relaxations of an anion, with its vibrations, and its single points in four functionals and with spin–orbit coupling, in PySCF (13 atoms): 1,930 s on 8 vCPUs (AMD EPYC).", "ωB97X-D3(BJ) relaxations of a neutral species, with its vibrations, and its single points in four functionals and with spin–orbit coupling, and its ions at that structure, its Hartree–Fock orbitals and its dipole in small fields, in PySCF, 2 runs (3 to 10 atoms): 36 to 1,004 s each on 4 vCPUs (AMD EPYC, Intel Xeon).", "ωB97X-D3(BJ) relaxations of a cation, with its vibrations, and its single points in four functionals and with spin–orbit coupling, in PySCF, 2 runs (3 to 10 atoms): 22 to 1,134 s each on 4 vCPUs (AMD EPYC).", "ωB97X-D3(BJ) relaxations of an anion, with its vibrations, and its single points in four functionals and with spin–orbit coupling, in PySCF, 2 runs (3 to 10 atoms): 26 to 1,176 s each on 4 vCPUs (AMD EPYC).", "CCSD(T) in a quadruple-zeta basis, in PySCF, 3 runs (3 atoms): 9 to 10 s each on 4 vCPUs (AMD EPYC)."]}